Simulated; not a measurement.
{"formula": "CsB3O5", "space_group": "P2_12_12_1", "property": "the gap in a hybrid made for molecules, with unscreened exchange at long range", "method": {"name": "a long-range corrected hybrid, starting from the crystal as relaxed in r²SCAN", "program": "dft", "settings": {"hybrid": "CAM-B3LYP"}, "run_in": "CAM-B3LYP", "as_run": ["The DFT code calculated the crystal as relaxed in r²SCAN, with no atom moved, in CAM-B3LYP, which has 19% exact exchange at short range and 65% at long range, with parameters fitted to molecules."], "in_general": "CAM-B3LYP (Yanai et al., 2004) and LC-ωPBE (Vydrov and Scuseria, 2006) lack a crystal's screening. Spin–orbit coupling and zero-point motion are left out. Allowing for those, in our tests CAM-B3LYP's gaps were 1 to 3 eV too wide in semiconductors and main-group oxides, and LC-ωPBE's 4 to 5, reaching 5 and 7 with partly filled d shells. CAM-B3LYP was within about 1 eV in alkali halides and alkaline-earth fluorides. The DFT code gives the levels and the moments. Our own scripts find the band edges, taking levels between the k-mesh's points from a like hybrid of shorter range."}, "notes": ["The DFT code calculated the crystal as relaxed in r²SCAN, with no atom moved, in CAM-B3LYP, which has 19% exact exchange at short range and 65% at long range, with parameters fitted to molecules."], "structure": {"cell": {"a": 6.047, "b": 8.48, "c": 9.599}, "sites": [["Cs", "4a", 0.0072, 0.2359, 0.1326], ["B", "4a", 0.0306, 0.9255, 0.8038], ["B", "4a", 0.071, 0.1472, 0.6445], ["B", "4a", 0.2364, 0.6275, 0.033], ["O", "4a", 0.0447, 0.7697, 0.7745], ["O", "4a", 0.0891, 0.5619, 0.944], ["O", "4a", 0.1277, 0.4804, 0.6026], ["O", "4a", 0.1682, 0.03, 0.7387], ["O", "4a", 0.2502, 0.2159, 0.5608]], "relaxed_in": "r²SCAN", "starting_structure": "a measured one from the Crystallography Open Database"}, "values": {"band_gap_by_CAM-B3LYP_in_eV": 10.29}, "notes_on_the_results": {"notes": ["Band gap (CAM-B3LYP): 10.29 eV, indirect, from the zone-boundary point k = (0, 0.5, 0) to Γ. The least direct gap is 10.33 eV, at Γ. r²SCAN's own gap is 6.13 eV, from a point near k = (0, 0.23, 0) to Γ, and its least direct gap is 6.15 eV. Here k is in the reciprocal axes of the conventional cell."]}, "run_times": {"this_calculation": ["CAM-B3LYP single point (36 atoms, 12 k-points): 92 s on 16 vCPUs (AMD EPYC).", "The DFT code, double-range-separated hybrid single point with band energies (36 atoms, 12 k-points, bands at 7 k-points): 5.7 min on 16 vCPUs (Intel Xeon).", "Together these used 1.9 vCPU-hours."]}}